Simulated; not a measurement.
{"formula": "CaYAu2", "space_group": "Amm2", "property": "electric field gradients and quadrupole couplings", "method": {"name": "r²SCAN", "program": "dft", "known_error": "These runs use's own PAW data, which differ from the ground state's."}, "notes": ["The gradients are for atoms at rest. Vzz is the tensor's principal value of largest size. A coupling is the size of eQVzz/h, for the isotope's tabulated quadrupole moment Q (Stone, IAEA, INDC(NDS)-0833, 2021). A site's number counts its element's sites in the structure's order.", "Spin–orbit coupling is left out, which can move the gradients at and beside Au. In our tests it moved some heavy elements' by next to nothing, and Bi's in Bi₂Se₃ by over half."], "caution": "Some of these results are doubtful; see the notes after them.", "structure": {"cell": {"a": 4.677, "b": 3.803, "c": 10.907}, "sites": [["Ca", "2a", 0, 0, 0], ["Y", "2b", 0.5, 0, 0.2749], ["Au", "2a", 0, 0, 0.7261], ["Au", "2b", 0.5, 0, 0.5541]], "relaxed_in": "r²SCAN", "starting_structure": "a calculated one from the Open Quantum Materials Database"}, "values": {"sites": {"Ca": {"Vzz_1e21_V_per_m2": 0.95, "asymmetry": 0.45, "isotope": "43Ca", "quadrupole_coupling_size_MHz": 0.937, "highest_NQR_line_MHz": 0.197}, "Y": {"Vzz_1e21_V_per_m2": 1.07, "asymmetry": 0.77}, "Au1": {"Vzz_1e21_V_per_m2": -17.7, "asymmetry": 0.39, "Vzz_axis": "along a", "isotope": "197Au", "quadrupole_coupling_size_MHz": 234, "highest_NQR_line_MHz": 120}, "Au2": {"Vzz_1e21_V_per_m2": 12.8, "asymmetry": 0.1, "Vzz_axis": "along b", "isotope": "197Au", "quadrupole_coupling_size_MHz": 170, "highest_NQR_line_MHz": 85.1}}}, "ground_state": {"method": "r²SCAN", "program": "dft", "energy_above_hull_meV_per_atom": 23, "magnetic_order": "none"}, "notes_on_the_results": {"notes": ["By Löwdin's projections in the DFT code, Au1's d orbitals hold 9.64 electrons, and dxy + dx²−y² − (dxz + dyz)/2 − dz² is +0.03, with z along the axis of Vzz; Au2's d orbitals hold 9.65 electrons, and dxy + dx²−y² − (dxz + dyz)/2 − dz² is −0.02, with z along the axis of Vzz. These counts move charge from anions to cations, so they compare only between sites with like neighbours, and to about 0.03 electron. A positive imbalance makes Vzz more positive, but uneven p orbitals, which aren't counted, often outweigh it.", "The gradient at Au1 and Au2 is less sure than the known error says. Those of linear gold(I) were 11 to 38% too small, and those of square-planar gold(III) up to 1.9 mm/s off, most of all where the measured one is near zero.", "At Ca and Y, a coarser mesh of k-points may change the gradient by up to a quarter, or by 0.04 × 10²¹ V/m² where it is small."]}, "run_times": {"this_property": ["r²SCAN single point with electric field gradients (4 atoms, 9,996 k-points): 2.5 min on 4 vCPUs (Intel Xeon).", "r²SCAN single point with electric field gradients on a coarser k-mesh as a check (4 atoms, 4,320 k-points): 2.8 min on 4 vCPUs (Intel Xeon).", "r²SCAN single point (4 atoms, 2,160 k-points): 52 s on 4 vCPUs (AMD EPYC).", "Together these used 25 vCPU-minutes."]}}